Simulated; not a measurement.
{"formula": "LaCu2Ga3", "space_group": "P6/mmm", "property": "electric field gradients and quadrupole couplings", "method": {"name": "r²SCAN", "program": "dft", "known_error": "In our tests on 74 crystals, 83 quadrupole couplings of various elements lay typically 10% from the measured ones, and within 25% four times in five, though small ones can be far off."}, "notes": ["The gradients are for atoms at rest. Vzz is the tensor's principal value of largest size. A coupling is the size of eQVzz/h, for the isotope's tabulated quadrupole moment Q (Stone, IAEA, INDC(NDS)-0833, 2021)."], "caution": "Some of these results are doubtful; see the notes after them.", "values": {"sites": {"La": {"Vzz_1e21_V_per_m2": 6.06, "asymmetry": 0.0, "isotope": "139La", "quadrupole_coupling_size_MHz": 30.2, "highest_NQR_line_MHz": 6.47}, "Cu": {"Vzz_1e21_V_per_m2": -0.78, "asymmetry": 0.0, "Vzz_axis": "along c", "isotope": "63Cu", "quadrupole_coupling_size_MHz": 4.13, "highest_NQR_line_MHz": 2.07}, "Ga": {"Vzz_1e21_V_per_m2": -3.78, "asymmetry": 0.93, "isotope": "69Ga", "quadrupole_coupling_size_MHz": 15.6, "highest_NQR_line_MHz": 8.89}}}, "structure": {"cell": {"a": 5.407, "c": 4.095}, "sites": [["La", "1a", 0, 0, 0], ["Cu", "2c", "1/3", "2/3", 0], ["Ga", "3g", 0.5, 0, 0.5]], "relaxed_in": "r²SCAN", "starting_structure": "a calculated one from the Open Quantum Materials Database"}, "ground_state": {"method": "r²SCAN", "program": "dft", "energy_above_hull_meV_per_atom": 46, "magnetic_order": "none"}, "notes_on_the_results": {"notes": ["At Cu, a coarser mesh of k-points changes the gradient by 12%.", "By Löwdin's projections, Cu's d orbitals hold 9.70 electrons, and dxy + dx²−y² − (dxz + dyz)/2 − dz² is +0.04, with z along the axis of Vzz. These counts move charge from anions to cations, so they compare only between sites with like neighbours, and to about 0.03 electron. A positive imbalance makes Vzz more positive, but uneven p orbitals, which aren't counted, often outweigh it.", "At La and Ga, a coarser mesh of k-points may change the gradient by up to a quarter, or by 0.04 × 10²¹ V/m² where it is small.", "Where the asymmetry is near 1, Vzz's sign and axis say little."]}, "run_times": {"this_property": ["r²SCAN single point with electric field gradients, 2 runs (6 atoms): 21 s (2,304 k-points) and 33 s (4,500 k-points) on 4 vCPUs (AMD EPYC).", "r²SCAN single point (6 atoms, 972 k-points): 14 s on 4 vCPUs (AMD EPYC).", "Together these used 4.5 vCPU-minutes."]}}